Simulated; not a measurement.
{"formula": "AgGaO2", "space_group": "R-3m", "property": "point defect", "of": {"defect": "Ag on Ga's site"}, "method": {"name": "HSE06 supercell at one k-point, with the atoms relaxed from where r²SCAN left them after a search in PBEsol, and corrected for its size, with r²SCAN's changes of energy in a larger supercell of 140 atoms", "program": "VASP 6.6.1, with our DFT code for the band gap and the permittivities, and pydefect 0.10.1 for the correction", "known_error": "This sort of defect wasn't checked systematically, but donors' levels deeper than 0.1 eV were 0.3 eV from measured ones on average, and anion vacancies' 0.5 eV; those tests had no larger supercell and no relaxation in the hybrid."}, "notes": ["Charges from +2 to −4 were calculated, in a supercell of 72 atoms whose images lie 9.7 Å apart. There, at one mean-value k-point, away from Γ, VASP relaxed 28 defect structures with PBEsol, and then, with r²SCAN, the best at each charge that the defect held. A relaxation stops, often at its first step in the second functional, once it is predicted to gain under 4 meV more in the first or 8 meV in the second, and that gain is counted. One that runs out of steps may have up to 50 meV left. The size correction (after Kumagai and Oba) uses a static permittivity of 8.3 to 11.8 by axis.", "Where Ag has a partly filled d or f shell, its levels are less sure, since its starting structures and spins come from semilocal functionals, and a hybrid too can misplace such a shell.", "Each charge's spin was chosen at a k-point that splits degenerate levels, and in PBEsol unless another came close there, so a higher one may be the true one. Only the nearest neighbours are listed, so longer bonds may be left out.", "The remaining notes are on the crystal's structure and ground state.", "r²SCAN puts Cu's and Ag's filled d levels too high, so such a compound's gap is typically 0.8 to 1.5 eV too narrow, and can close."], "caution": "Some of these results are doubtful; see the notes after them.", "structure": {"cell": {"a": 2.984, "c": 18.626}, "sites": [["Ag", "3a", 0, 0, 0], ["Ga", "3b", 0, 0, 0.5], ["O", "6c", 0, 0, 0.1128]], "relaxed_in": "r²SCAN", "starting_structure": "a calculated one from the Open Quantum Materials Database"}, "values": {"host_band_gap_eV": 2.02, "stable_charges": [1, 0, -1], "transition_levels": [{"charges": "+1/0", "above_valence_band_eV": 0.06, "below_conduction_band_eV": 1.96}, {"charges": "0/-1", "above_valence_band_eV": 1.24, "below_conduction_band_eV": 0.77}], "capture_of_a_carrier": {"charge_before": -1, "captures": "hole", "zero_phonon_line_eV": 1.24, "relaxation_energy_eV": 0.69, "mean_phonon_energy_meV": 46, "huang_rhys_factor": 14.9, "classical_barrier_to_nonradiative_capture_eV": 0.11, "emission_peak_if_radiative_eV": 0.56, "emission_width_at_300_K_eV": 0.5}}, "ground_state": {"method": "r²SCAN", "program": "our DFT code", "energy_above_hull_meV_per_atom": 0, "magnetic_order": "none"}, "notes_on_the_results": {"notes": ["VASP then relaxed the perfect cell and five of the defect's structures in HSE06, on the same lattice. The perfect cell's atoms hardly moved. The valence-band top is the perfect cell's highest level, moved by r²SCAN's step from its k-point to the true top, and the gap of 2.0 eV is HSE06's by our DFT code.", "With r²SCAN, VASP also relaxed the states that are stable or nearly so in a larger supercell, of 140 atoms whose images lie 12.9 Å apart, and corrected them likewise. That changed their energies by −0.08 eV at +2, −0.02 eV at +1, −0.01 eV at 0, 0.00 eV at −1 and −0.01 eV at −2. HSE06 wasn't run in that cell, and its energies at those charges are given the same changes.", "As the Fermi level rises through the gap, the defect's charge goes from +1 to 0, then −1. (+1/0) lies 0.06 eV above the valence-band top and 1.96 eV below the conduction-band bottom. (0/−1) lies 1.24 eV above the valence-band top and 0.77 eV below the conduction-band bottom.", "Counting from the valence-band top, the study from r²SCAN's energies, in the same gap, has (+2/+1) at 0.18 eV; (+1/0) at 0.47 eV; (0/−1) at 1.53 eV.", "At a charge of −1, with one unpaired electron and 49% of the atoms' spin on one Ag, it has 6 O at 2.13 to 2.34 Å, where Ga had 6 O at 1.99 Å. At a charge of 0, with two unpaired electrons and 38% of the atoms' spin on one Ag, it has 6 O at 2.13 Å, where Ga had 6 O at 1.99 Å. At a charge of +1, with one unpaired electron and 87% of the atoms' spin on one Ag and four O, it has 6 O at 1.98 to 2.12 Å, where Ga had 6 O at 1.99 Å.", "At a charge of −2 it can rearrange, but the best such structure that was found misses being stable by 0.04 eV where it comes nearest: it has 6 O at 2.19 to 2.65 Å, where Ga had 6 O at 1.99 Å, and lies 0.8 Å off the site.", "The defect's own relaxation in HSE06 gained 0.12 eV at +2, 0.07 eV at +1, 0.02 eV at 0, 0.02 eV at −1 and 0.02 eV at −2.", "At a charge of −1 the defect can capture a hole from the valence-band top, which frees 1.24 eV. The atoms then move, by 1.7 amu^½ Å in mass-weighted distance, and give 0.69 eV to phonons, so the emission peaks at 0.56 eV. Of that relaxation, 0.17 eV is the correction for the cell's size, mostly for the ions' polarisation beyond it. The motion and its forces are only those within the cell. By the forces that set off that motion, the phonons' mean energy is 46 meV, and so the Huang–Rhys factor is 15. That makes the band 0.42 eV wide at half its height in the cold, and 0.50 eV at 300 K. The two states' parabolas cross 0.11 eV up, which is the classical barrier to capture without light. Any error in HSE06's gap passes into these energies. Stiff modes rule the phonons' mean energy, so the Huang–Rhys factor is a lower bound. This isn't the light of a transition within Ag's own d or f shells, which wasn't calculated. In our one test, HSE06 put the emission of C in GaN 0.6 eV too low.", "The level (+1/0) lies so near the valence-band top that the charge +1 may not be stable."]}, "run_times": {"this_property": ["Our DFT code, r²SCAN single point (4 atoms, 256 k-points): 5 s on 4 vCPUs (AMD EPYC).", "Our DFT code, HSE06 single point with band energies (4 atoms, 432 k-points, bands at 1 k-point): 19 s on 16 vCPUs (AMD EPYC).", "Our DFT code, r²SCAN single point with band energies (4 atoms, 400 k-points, bands at 4 k-points): 6 s on 4 vCPUs (AMD EPYC).", "Our DFT code, r²SCAN DFPT Γ-point phonons, permittivity and Born charges with their ground state (4 atoms, 432 k-points, further k-points of its own for the field's response): 28 s on 4 vCPUs (AMD EPYC).", "pydefect, finite-size charge corrections, 35 runs: 2 to 4 s each on 4 vCPUs (Intel Xeon), summing to 76 s.", "Its runs, timed or not, include those on the perfect crystal, and the semilocal search for the defect's structures."]}}